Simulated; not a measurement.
{"formula": "InSnSb", "space_group": "P3m1", "property": "electric field gradients and quadrupole couplings", "method": {"name": "r²SCAN+rVV10", "program": "dft", "known_error": "In our tests on 74 crystals, 83 quadrupole couplings of various elements lay typically 10% from the measured ones, and within 25% four times in five, though small ones can be far off."}, "notes": ["The gradients are for atoms at rest. Vzz is the tensor's principal value of largest size. A coupling is the size of eQVzz/h, for the isotope's tabulated quadrupole moment Q (Stone, IAEA, INDC(NDS)-0833, 2021).", "Spin–orbit coupling is left out, which can move the gradients at and beside In, Sn and Sb. In our tests it moved some heavy elements' by next to nothing, and Bi's in Bi₂Se₃ by over half."], "caution": "Some of these results are doubtful; see the notes after them.", "structure": {"cell": {"a": 4.281, "c": 5.438}, "sites": [["In", "1a", 0, 0, 0], ["Sn", "1b", "1/3", "2/3", 0.3588], ["Sb", "1c", "2/3", "1/3", 0.6628]], "relaxed_in": "r²SCAN+rVV10", "starting_structure": "a calculated one from the Alexandria database"}, "values": {"sites": {"In": {"Vzz_1e21_V_per_m2": -3.13, "asymmetry": 0.0, "isotope": "115In", "quadrupole_coupling_size_MHz": 58.4, "highest_NQR_line_MHz": 9.74}, "Sn": {"Vzz_1e21_V_per_m2": -2.92, "asymmetry": 0.0}, "Sb": {"Vzz_1e21_V_per_m2": 2.48, "asymmetry": 0.0, "Vzz_axis": "along c", "isotope": "121Sb", "quadrupole_coupling_size_MHz": 32.6, "highest_NQR_line_MHz": 9.77}}}, "ground_state": {"method": "r²SCAN+rVV10", "program": "dft", "energy_above_hull_meV_per_atom": 110, "magnetic_order": "none"}, "notes_on_the_results": {"notes": ["By Löwdin's projections, Sb's p orbital along the axis of Vzz holds 1.11 electrons, and the two across it 1.13 each on average. These counts move charge from anions to cations, so they compare only between sites with like neighbours, and to about 0.03 electron. In our tests an imbalance of under 0.2 electron followed the gradient poorly.", "At In and Sn, a coarser mesh of k-points may change the gradient by up to a quarter, or by 0.04 × 10²¹ V/m² where it is small."]}, "run_times": {"this_property": ["r²SCAN+rVV10 single point with electric field gradients, 2 runs (3 atoms): 13 s (5,445 k-points) and 20 s (12,348 k-points) on 16 vCPUs (AMD EPYC).", "r²SCAN+rVV10 single point (3 atoms, 2,916 k-points): 29 s on 4 vCPUs (AMD EPYC).", "Together these used 11 vCPU-minutes."]}}